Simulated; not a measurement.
{"formula": "Cs2W3O9(TeO3)", "space_group": "P6_3", "property": "the electronic and static permittivities, Born charges and optical vibrations at Γ", "method": {"name": "the dielectric response, starting from the crystal as relaxed in revPBE+D3", "program": "our DFT code", "run_in": "revPBE+D3", "as_run": ["Our DFT code calculated the response to a field and the vibrations at Γ by perturbation theory in revPBE+D3, for the relaxed crystal."], "by_quantity": ["birefringence: revPBE+D3, of the electrons alone, at long wavelengths; in size", "refractive index: revPBE+D3, of the electrons alone, at long wavelengths"], "in_general": "Perturbation theory gives the electronic permittivity and, except in most magnets, the Born charges. Where it can't take the ground state's functional, another stands in. Harmonic vibrations give the ions' part. Against measurements, r²SCAN's electronic permittivity was typically 5% off (HSE06's 2%), at worst 31% high or 66% low, and the top frequency 3%. Across 120 crystals, r²SCAN's static permittivity was typically 4% off below 20, and 21% above. Our DFT code gives the electrons' response and force constants. A repeat uses VASP. Our own scripts take slopes where runs give only forces or Berry phases, impose symmetry and sum rules, find the modes, and apply Gonze and Lee's formulas."}, "notes": ["Our DFT code calculated the response to a field and the vibrations at Γ by perturbation theory in revPBE+D3, for the relaxed crystal."], "values": {"electronic_permittivity": 4.33, "static_permittivity": 20.9, "refractive_index": 2.08, "birefringence": 0.173, "lowest_optical_vibration_at_Γ_in_cm⁻¹": 29, "highest_vibration_at_Γ_without_the_longitudinal_shift_in_cm⁻¹": 937, "highest_vibration_at_Γ_with_the_longitudinal_shift_in_cm⁻¹": 937}, "structure": {"cell": {"a": 7.4, "c": 12.614}, "sites": [["Cs", "2b", "1/3", "2/3", 0], ["Cs", "2b", "1/3", "2/3", 0.3607], ["W", "6c", 0.146, 0.3378, 0.6681], ["Te", "2a", 0, 0, 0.4325], ["O", "6c", 0.0896, 0.5478, 0.6326], ["O", "6c", 0.1219, 0.248, 0.1762], ["O", "6c", 0.1272, 0.8635, 0.5036], ["O", "6c", 0.1926, 0.3838, 0.8049]], "relaxed_in": "revPBE+D3", "starting_structure": "a measured one from the Crystallography Open Database"}, "notes_on_the_results": {"notes": ["Electronic permittivity ε∞, with the ions held: 4.56 in the plane of a and b and 3.86 along c, with a mean of 4.33. Well below the gap and above the vibrations, the mean gives a refractive index of 2.080, and the birefringence is 0.173, with the lower index for a field along c.", "Born charges in e, as means over directions, with their range over an element's sites: Cs +1.44 to +1.51, W +7.38, Te +3.62, O −2.94 to −1.83.", "Static permittivity, with the ions free and the cell held: 26.1 in the plane of a and b and 10.6 along c, with a mean of 20.9. Of the 16.6 that the ions add to the mean, 3.38 comes from the vibration at 172 cm⁻¹ (kinetic energy 56% O and 40% W), 2.25 from that at 217 cm⁻¹ (85% O) and 2.10 from that at 134 cm⁻¹ (48% W, 37% O and 14% Te). The lowest vibration that adds 0.1 or more is at 47 cm⁻¹ (86% Cs and 11% W), and adds 0.65. The polar vibrations' mean frequency, weighted by what each adds and taken over inverse squares, is 114 cm⁻¹.", "Optical vibrations at Γ, without the longitudinal shift, run from 29 to 937 cm⁻¹, and number 105. The lowest one's kinetic energy is 42% W, 37% Cs and 14% O, and the highest one's 99% O. With the field that a long polar wave brings, the highest frequency in any direction is 937 cm⁻¹."]}, "run_times": {"this_calculation": ["Our DFT code, revPBE+D3 DFPT Γ-point phonons, permittivity and Born charges with their ground state (36 atoms, 48 k-points, 48-point k-mesh for the density and further k-points of its own for the field's response): 8.3 min on 16 vCPUs (Intel Xeon)."]}}